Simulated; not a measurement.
{"formula": "Sc2GeSe4", "space_group": "Fd-3m", "property": "point defect", "of": {"defect": "interstitial H"}, "method": {"name": "DD-RSH-CAM supercell at one k-point, with the atoms held where r²SCAN+rVV10 left them after a search in PBEsol, and corrected for its size", "program": "VASP 6.6.1, with our DFT code for the band gap and the permittivities, our DFT code for the step to the valence-band top, and pydefect 0.10.1 for the correction", "known_error": "Hydrogen's levels were 0.13 eV from measured ones on average in eight semiconductors. Any check of this hybrid's levels against measurement, here or in the notes, used r²SCAN's step from the supercell's highest filled level to the valence-band top. None was repeated with the hybrid's own step, which is used here. That step is calculated in our DFT code, and is taken to be the same in VASP."}, "notes": ["Charges from +1 to −1 were calculated, in a supercell of 56 atoms whose images lie 11.3 Å apart. There, at one mean-value k-point, away from Γ, VASP relaxed ten defect structures with PBEsol, and then, with r²SCAN+rVV10, the best at each charge that the defect held. A relaxation stops, often at its first step in the second functional, once it is predicted to gain under 4 meV more in the first or 8 meV in the second, and that gain is counted. One that runs out of steps may have up to 50 meV left. The size correction (after Kumagai and Oba) uses a static permittivity of 21.", "Only its likeliest places were calculated, so a lower one may have been missed. Only the nearest neighbours are listed, so longer bonds may be left out."], "caution": "The crystal's structure or ground state is in some doubt; see the notes after the results.", "values": {"host_band_gap_eV": 1.27, "stable_charges": [1, -1], "transition_levels": [{"charges": "+1/-1", "above_valence_band_eV": 0.23, "below_conduction_band_eV": 1.04}]}, "structure": {"origin_choice": 2, "cell": {"a": 11.253}, "sites": [["Sc", "16c", 0, 0, 0], ["Ge", "8b", 0.375, 0.375, 0.375], ["Se", "32e", 0.2402, 0.2402, 0.2402]], "relaxed_in": "r²SCAN+rVV10", "starting_structure": "a calculated one from the Open Quantum Materials Database"}, "ground_state": {"method": "r²SCAN+rVV10", "program": "our DFT code", "energy_above_hull_meV_per_atom": 88, "magnetic_order": "none"}, "notes_on_the_results": {"notes": ["VASP then ran DD-RSH-CAM on three of the defect's structures and on the perfect cell, with the atoms held. Those are the states that were stable in r²SCAN or might become so, and the hybrid hasn't tested any other charge. The valence-band top is the perfect cell's highest level, moved by DD-RSH-CAM's own step from its k-point to the true top, and the gap of 1.3 eV is DD-RSH-CAM's by our DFT code. The step from the perfect cell's highest filled level to the valence-band top is 0.25 eV, by two DD-RSH-CAM runs in our DFT code on r²SCAN+rVV10's structures: the perfect supercell at its one k-point, and the crystal's own cell on a k-mesh. Having only one k-point shifts that level, usually downwards through the exact exchange, and counting the step from it cancels that error. DD-RSH-CAM's share of exact exchange falls from 100% at short range to 8% at long range, which is the inverse of the crystal's electronic permittivity, and is half way between at 0.4 Å.", "As the Fermi level rises through the gap, the defect's charge goes from +1 to −1. (+1/−1) lies 0.23 eV above the valence-band top and 1.04 eV below the conduction-band bottom. It takes more than one electron at once (negative U), and there the charge 0 lies 0.22 eV higher by a hydrogen-like estimate.", "Counting from the valence-band top, the study from r²SCAN+rVV10's energies, in HSE06's gap of 1.2 eV, has (+1/−1) at 0.09 eV. That puts (+1/−1) 1.16 eV below HSE06's conduction-band bottom.", "At a charge of +1, it has 1 Ge at 1.58 Å. At a charge of −1, it has 2 Ge at 1.76 to 1.80 Å.", "The remaining notes are on the crystal's structure and ground state.", "Another structure of this formula, one built by analogy in space group Pnma, lies 16 meV per atom below the crystal.", "At its size, the gap in r²SCAN+rVV10 is typically 20 to 40% too narrow, by our tests, and can be under half the real one."]}, "run_times": {"this_property": ["Our DFT code, r²SCAN DFPT permittivity and Born charges with their ground state (14 atoms, 4×4×4 k-mesh, 6×6×6 k-mesh for the density and further k-points of its own for the field's response): 46 s on 16 vCPUs (AMD EPYC).", "Our DFT code, RPA@r²SCAN dielectric matrix at one q-point with its ground state (14 atoms, 1 k-point, 1,486 empty bands, 150 eV screening cutoff): 28 s on 16 vCPUs (AMD EPYC).", "Our DFT code, DD-RSH-CAM single point (14 atoms, 4×4×4 k-mesh): 79 s on 16 vCPUs (Intel Xeon 6975P-C).", "Our DFT code, DD-RSH-CAM's screened stand-in single point with band energies (14 atoms, 4×4×4 k-mesh, bands at 2 k-points): 83 s on 16 vCPUs (Intel Xeon 6975P-C).", "Our DFT code, r²SCAN single point, 2 runs (14 atoms): 8 s (3×3×3 k-mesh) and 10 s (5×5×5 k-mesh) on 4 vCPUs (AMD EPYC).", "Our DFT code, r²SCAN single point with band energies, 3 runs (14 atoms, 4×4×4 k-mesh): from 12 s (bands at 15 k-points) to 16 s (bands at 33 k-points) on 4 vCPUs (AMD EPYC), summing to 42 s.", "Our DFT code, HSE06 single point with band energies (14 atoms, 4×4×4 k-mesh, bands at 2 k-points): 1.9 min on 16 vCPUs (AMD EPYC).", "Our DFT code, r²SCAN single point with band energies (14 atoms, 4×4×4 k-mesh, bands at 4 k-points): 9 s on 4 vCPUs (AMD EPYC).", "Our DFT code, r²SCAN DFPT Γ-point phonons, permittivity and Born charges with their ground state (14 atoms, 4×4×4 k-mesh, 6×6×6 k-mesh for the density and further k-points of its own for the field's response): 73 s on 16 vCPUs (AMD EPYC).", "pydefect, finite-size charge corrections, 12 runs: 2 to 3 s each on 4 vCPUs, summing to 25 s.", "Our DFT code, DD-RSH-CAM single point of the perfect supercell for the step to the valence-band top (56 atoms, 1 k-point): 23 s on 16 vCPUs (Intel Xeon).", "Our DFT code, DD-RSH-CAM single point with band edges for the step to the valence-band top (14 atoms, 80 k-points): 59 s on 16 vCPUs (Intel Xeon).", "Its runs, timed or not, include those on the perfect crystal, and the semilocal search for the defect's structures."]}}